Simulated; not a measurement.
{"formula": "Ca2NiRh", "space_group": "R3m", "property": "a calculation that gave no result", "of": {"calculation": "the spins' linear response", "settings": {"transition": "Curie", "functional": "r2SCAN"}}, "method": {"name": "the spins' linear response, for the crystal as relaxed in r²SCAN+rVV10", "program": "dft"}, "caution": "The crystal's structure or ground state is in some doubt; see the notes after the results.", "structure": {"cell": {"a": 4.085, "c": 21.912}, "sites": [["Ca", "3a", 0, 0, 0], ["Ca", "3a", 0, 0, 0.1657], ["Ni", "3a", 0, 0, 0.4159], ["Rh", "3a", 0, 0, 0.7498]], "relaxed_in": "r²SCAN+rVV10", "starting_structure": "a calculated one from the Alexandria database"}, "ground_state": {"method": "r²SCAN+rVV10", "program": "dft", "energy_above_hull_meV_per_atom": 85, "magnetic_order": "ferromagnetic", "kind_of_order_is_decided_in_this_method": false}, "notes_on_the_results": {"notes": ["The calculation in r²SCAN gave no ordering temperature. The response couldn't be completed, as happens where a moment dies on the finer mesh or the state is unstable, so there are no values.", "The remaining notes are on the crystal's structure and ground state.", "The magnetic order is undecided, since the lowest states are too close to rank with confidence. DFT often gives a metal weak moments that the real one lacks, so this one's may not be real."]}, "run_times": {"this_calculation": ["r²SCAN single point (4 atoms, 196 k-points, spin-polarised, light settings): 11 s on 4 vCPUs (Intel Xeon).", "r²SCAN single point with exchange couplings, stopped by an error (4 atoms, 864 k-points, spin-polarised): 2.0 min on 16 vCPUs (AMD EPYC).", "Together these used 34 vCPU-minutes."]}}